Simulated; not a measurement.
{"formula": "C12H16CaK2N12O16", "space_group": "C2/m", "property": "point defect", "of": {"defect": "O on N's site", "site": ["N", "4g", 0, 0.1489, 0]}, "method": {"name": "HSE06 supercell at one k-point, with the atoms held where r²SCAN+rVV10 left them after a search in PBEsol, and corrected for its size", "program": "VASP 6.6.1, with our DFT code for the band gap and the permittivities, and pydefect 0.10.1 for the correction"}, "notes": ["Charges from +1 to −3 were calculated, in a supercell of 118 atoms whose images lie 10.5 Å apart. There, at one mean-value k-point, away from Γ, VASP relaxed 20 defect structures with PBEsol, and then, with r²SCAN+rVV10, the best at each charge that the defect held. A relaxation stops, often at its first step in the second functional, once it is predicted to gain under 4 meV more in the first or 8 meV in the second, and that gain is counted. One that runs out of steps may have up to 50 meV left. The size correction (after Kumagai and Oba) uses a static permittivity of 4.0 to 9.0 by axis. Of three sites it is on the one that is lowest at a charge of +1, by 0.26 and 0.30 eV in PBEsol. Its other charges were started only there, and on another site its levels may differ. Of the four sites that N has, only three were calculated.", "Only the nearest neighbours are listed, so longer bonds may be left out.", "The remaining notes are on the crystal's structure and ground state.", "The gap in r²SCAN+rVV10 is typically 20 to 30% too narrow, by our tests."], "caution": "Some of these results are doubtful; see the notes after them.", "values": {"host_band_gap_eV": 6.2, "stable_charges": [1, -1], "transition_levels": [{"charges": "+1/-1", "above_valence_band_eV": 4.24, "below_conduction_band_eV": 1.96}]}, "structure": {"cell": {"a": 10.487, "b": 16.267, "c": 6.841, "beta": 97.97}, "sites": [["K", "4i", 0.3602, 0, 0.2213], ["Ca", "2a", 0, 0, 0], ["C", "4g", 0, 0.3208, 0], ["C", "4h", 0, 0.3141, 0.5], ["C", "8j", 0.1024, 0.1832, 0.5909], ["C", "8j", 0.1032, 0.1901, 0.0906], ["O", "4g", 0, 0.3962, 0], ["O", "4h", 0, 0.3894, 0.5], ["O", "4i", 0.1058, 0, 0.3318], ["O", "4i", 0.1923, 0, 0.8579], ["O", "8j", 0.1997, 0.1476, 0.676], ["O", "8j", 0.1999, 0.1538, 0.1748], ["N", "4g", 0, 0.1489, 0], ["N", "4h", 0, 0.1414, 0.5], ["N", "8j", 0.1009, 0.2681, 0.59], ["N", "8j", 0.1005, 0.2751, 0.0911], ["H", "8j", 0.0753, 0.0482, 0.398], ["H", "8j", 0.1787, 0.2986, 0.6681], ["H", "8j", 0.1776, 0.306, 0.1687], ["H", "8j", 0.2018, 0.0487, 0.7766]], "relaxed_in": "r²SCAN+rVV10", "starting_structure": "a measured one from the Crystallography Open Database"}, "ground_state": {"method": "r²SCAN+rVV10", "program": "our DFT code", "energy_above_hull_meV_per_atom": 6, "magnetic_order": "none"}, "notes_on_the_results": {"notes": ["VASP then ran HSE06 on four of the defect's structures and on the perfect cell, with the atoms held. Those are the states that were stable in r²SCAN or might become so, and the hybrid hasn't tested any other charge. The valence-band top is the perfect cell's highest level, moved by r²SCAN's step from its k-point to the true top, and the gap of 6.2 eV is HSE06's by our DFT code.", "As the Fermi level rises through the gap, the defect's charge goes from +1 to −1. (+1/−1) lies 4.24 eV above the valence-band top and 1.96 eV below the conduction-band bottom. It takes more than one electron at once (negative U), and there the charge 0 lies 0.31 eV higher.", "Counting from the valence-band top, the study from r²SCAN+rVV10's energies, in the same gap, has (+1/−1) at 4.09 eV; (−1/−2) at 5.97 eV.", "At a charge of +1, it has 2 C at 1.39 Å, where N had 2 C at 1.35 Å. At a charge of −1, it has 1 C at 1.28 Å, where N had 2 C at 1.35 Å (of which 1 C is now 2.06 Å away), and lies 0.4 Å off the site, and 2 C atoms have moved 0.8 to 0.9 Å off their sites.", "HSE06 often makes so wide a gap too narrow, by a few tenths of an eV or, in the widest, by over 2 eV, so levels may lie further from one edge or both than is given, and one just inside the true gap may be missed."], "on_the_method": {"known_error": "This sort of defect wasn't checked systematically, but donors' levels deeper than 0.1 eV were 0.3 eV from measured ones on average, and anion vacancies' 0.5 eV."}}, "run_times": {"this_property": ["Our DFT code, r²SCAN single point, 2 runs (59 atoms): 14 s (24 k-points) and 21 s (80 k-points) on 16 vCPUs (AMD EPYC).", "Our DFT code, r²SCAN single point with band energies, 3 runs (59 atoms): from 17 s (24 k-points, bands at 32 k-points) to 23 s (36 k-points, bands at 4 k-points) on 16 vCPUs, summing to 62 s.", "Our DFT code, HSE06 single point with band energies (59 atoms, 12 k-points, bands at 3 k-points): 5.1 min on 16 vCPUs (Intel Xeon).", "Our DFT code, r²SCAN DFPT Γ-point phonons, permittivity and Born charges with their ground state (59 atoms, 24 k-points, further k-points of its own for the field's response): 4.2 min on 16 vCPUs (Intel Xeon).", "pydefect, finite-size charge corrections, 24 runs: 2 to 4 s each on 4 vCPUs (AMD EPYC), summing to 66 s.", "Its runs, timed or not, include those on the perfect crystal, and the semilocal search for the defect's structures."]}}